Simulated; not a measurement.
{"formula": "La", "space_group": "P6_3/mmc", "property": "phonon-limited electrical resistivity", "method": {"name": "An attempt at harmonic phonons and their coupling to the electrons by linear response in r²SCAN, without spin–orbit coupling", "program": "dft", "known_error": "In our tests, several metals that have been made had an imaginary phonon in PBEsol, and of the 48 that didn't, three had one in r²SCAN."}, "notes": ["The remaining notes are on the crystal's structure and ground state.", "A crystal with this formula and space group has been made, but this one began from another, predicted structure, and needn't have the same arrangement of atoms."], "structure": {"cell": {"a": 3.819, "c": 6.009}, "sites": [["La", "2c", "1/3", "2/3", 0.25]], "relaxed_in": "r²SCAN", "starting_structure": "a calculated one from the Open Quantum Materials Database"}, "values": {"resistivity_300K_microohm_cm": null}, "ground_state": {"method": "r²SCAN", "program": "dft", "energy_above_hull_meV_per_atom": 28, "magnetic_order": "none"}, "notes_on_the_results": {"notes": ["No value is given. In r²SCAN it has an imaginary harmonic phonon, of 3.7i meV at q = (0.25, 0.25, 0.5) in the reciprocal axes of the cell that is given. The crystal may distort, or be held by its atoms' own motion, or the functional may be wrong. A mode this small can also come from too few k-points. Over the two modes of that frequency, La has 100% of the atoms' mean square displacement. That displacement is 57% in the plane of a and b and 43% along c. Of the mean square motion between La and its nearest neighbours (La), 20% is along the bonds and the rest across them.", "The remaining notes are on the crystal's structure and ground state.", "Another structure of this formula, a measured one (COD 9008525) in space group P6_3/mmc too but with its atoms arranged differently, lies 28 meV per atom below the crystal."]}, "run_times": {"this_property": ["r²SCAN single point (2 atoms, 144 k-points): 3 s on 4 vCPUs (Intel Xeon).", "r²SCAN relaxation, 2 runs (2 atoms, 4 steps): 8 s (1,521 k-points) and 9 s (3,179 k-points) on 4 vCPUs.", "r²SCAN DFPT electron–phonon coupling with its ground state, Boltzmann resistivity and Eliashberg equations, stopped early after an imaginary phonon (2 atoms, 864 k-points, 32-point q-mesh): 37 s on 16 vCPUs (Intel Xeon).", "Together these used 11 vCPU-minutes."]}}